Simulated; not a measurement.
{"formula": "NaLiCaI4", "space_group": "Imma", "property": "Bader charges", "method": {"name": "r²SCAN+rVV10, with Bader's analysis of the density", "program": "our DFT code", "known_error": "In our tests on over 100 crystals, our DFT code's and VASP's mean charges of an element differed by 0.01 e in the median, and by about 0.3 e at most, in perchlorates, where our DFT code's match a calculation with all the electrons."}, "notes": ["A Bader charge is not an oxidation state: in a salt it's usually smaller, and in an alloy it also counts how the atoms share the space.", "Our own script averages the atoms' charges, and gives any maximum of the density on a bond between two like atoms of a non-metal or metalloid to those atoms.", "The values leave out spin–orbit coupling.", "The remaining notes are on the crystal's structure and ground state.", "The gap of a halide in r²SCAN+rVV10 is typically 25 to 35% too narrow, by our tests.", "With spin–orbit coupling a gap in r²SCAN+rVV10 is usually too narrow, so it needn't be nearer the real one than the gap without."], "values": {"mean_charges_e": {"Na": 0.86, "Li": 0.9, "Ca": 1.53, "I": -0.82}, "mean_basin_volumes_Å3": {"Na": 9.8, "Li": 4.3, "Ca": 14.6, "I": 55.6}}, "structure": {"cell": {"a": 8.859, "b": 9.054, "c": 12.659}, "sites": [["Na", "4c", 0.25, 0.25, 0.25], ["Li", "4e", 0, 0.25, 0.639], ["Ca", "4a", 0, 0, 0], ["I", "8h", 0, 0.0045, 0.2449], ["I", "8i", 0.2471, 0.25, 0.9984]], "relaxed_in": "r²SCAN+rVV10", "starting_structure": "a calculated one from the Alexandria database"}, "ground_state": {"method": "r²SCAN+rVV10", "program": "our DFT code", "energy_above_hull_meV_per_atom": 14, "magnetic_order": "none"}, "run_times": {"this_property": ["Our DFT code, r²SCAN+rVV10 single point with Bader charges (14 atoms, 72 k-points): 29 s on 4 vCPUs (AMD EPYC)."]}}